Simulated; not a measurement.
{"formula": "CsYSnBr6", "space_group": "P312", "property": "band gap", "method": {"name": "HSE06, without phonons or spin–orbit coupling, but for the values that name the coupling", "program": "dft"}, "notes": ["HSE06's band edges were sought on its k-mesh, at points where the ground state's bands lie at or near their edges, and where its own levels pointed to a narrower gap. So a place that symmetry doesn't fix is usually taken from those bands, and is only rough.", "The change that spin–orbit coupling makes to the gap is from HSE06 made self-consistent with it.", "Coordinates of k are in the reciprocal axes of the conventional cell."], "structure": {"cell": {"a": 7.557, "c": 7.457}, "sites": [["Cs", "1a", 0, 0, 0], ["Y", "1d", "1/3", "2/3", 0.5], ["Sn", "1f", "2/3", "1/3", 0.5], ["Br", "6l", 0.0166, 0.3896, 0.2779]], "relaxed_in": "r²SCAN+rVV10", "starting_structure": "a calculated one from the Alexandria database"}, "values": {"band_gap_eV": 4.17, "gap_type": "direct", "valence_top_at": "near k = (0.67, −0.33, 0.26)", "conduction_bottom_at": "near k = (0.67, −0.33, 0.26)", "least_direct_gap_eV": 4.17, "band_gap_with_spin_orbit_eV": 3.94, "least_direct_gap_with_spin_orbit_eV": 3.94}, "ground_state": {"method": "r²SCAN+rVV10", "program": "dft", "energy_above_hull_meV_per_atom": 49, "band_gap_eV": 3.63, "band_gap_with_spin_orbit_eV": 3.42, "magnetic_order": "none"}, "notes_on_the_results": {"on_the_method": {"known_error": "In our tests on ten ionic halides to which it gave 4 to 6 eV, HSE06 was 1.1 to 2.6 eV narrower than the measured band gap."}}, "run_times": {"this_property": ["HSE06 single point with band energies, 2 runs (9 atoms): 17 s (12 k-points, bands at 2 k-points) and 19 s (3×3×3 k-mesh, bands at 5 k-points) on 16 vCPUs (AMD EPYC).", "HSE06+SOC single point with band energies (9 atoms, 12 k-points, bands at 2 k-points): 1.9 min on 16 vCPUs (AMD EPYC).", "Together these used 39 vCPU-minutes."]}}